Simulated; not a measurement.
{"formula": "TlCdCl3", "space_group": "Pnma", "property": "large polarons", "method": {"name": "r²SCAN+rVV10, by Fröhlich's model and Feynman's solution of it, from the band masses, the Born charges and the vibrations at Γ, with the response to a field in r²SCAN", "program": "dft", "known_error": "In our tests on six simple semiconductors and halides, the electrons' coupling lay within 20% of the value that follows from measurements in five (listed by Devreese, arXiv:cond-mat/0004497) and was half of it in CuCl (whose measured phonon we took from memory), and holes, edges of d or f bands and compounds of Pb, Bi or Po weren't tested."}, "notes": ["Spin–orbit coupling is left out. Where an edge is made of the levels of Tl, other than s levels, it can change that carrier's mass severalfold, and the other values change with the mass.", "Masses are in electron masses, at the polar phonons' energy from each band edge, and α is the Fröhlich coupling. The model leaves out short-range forces, which can trap a carrier whatever its α.", "Here k is in the reciprocal vectors of the cell that is given.", "The remaining notes are on the crystal's structure and ground state.", "Without spin–orbit coupling, the gap in r²SCAN+rVV10 of a halide of Tl or Pb is typically about 10% too narrow.", "With spin–orbit coupling a gap in r²SCAN+rVV10 is usually too narrow, so it needn't be nearer the real one than the gap without."], "caution": "Some of these results are doubtful; see the notes after them.", "values": {"electron_frohlich_coupling": 4.51, "electron_polaron_binding_meV": 100, "electron_polaron_mass_m_e": null, "hole_frohlich_coupling": 5.92, "hole_polaron_binding_meV": null, "hole_polaron_mass_m_e": null, "mean_longitudinal_polar_phonon_meV": 21}, "structure": {"cell": {"a": 8.857, "b": 3.942, "c": 14.735}, "sites": [["Tl", "4c", 0.0702, 0.25, 0.176], ["Cd", "4c", 0.3323, 0.25, 0.9431], ["Cl", "4c", 0.2096, 0.25, 0.7876], ["Cl", "4c", 0.3341, 0.25, 0.5048], ["Cl", "4c", 0.4751, 0.25, 0.103]], "relaxed_in": "r²SCAN+rVV10", "starting_structure": "a calculated one from the Materials Project"}, "ground_state": {"method": "r²SCAN+rVV10", "program": "dft", "energy_above_hull_meV_per_atom": 0, "magnetic_order": "none"}, "notes_on_the_results": {"notes": ["ε∞ is 3.93 and ε₀ is 12.5, and 1/ε∞ − 1/ε₀, as a mean over directions, is 0.174. The longitudinal polar modes that screen most lie between 14 and 30 meV.", "Electrons, at a point near k = (0.01, 0.48, 0.04): the conductivity mass is 0.80, and α uses ⟨√m⟩² = 0.98. Summed over the polar modes, α is 4.51, and with a mean phonon of 21 meV the length √(ħ/2mω) is 13.7 Å. The polaron is bound by 99.9 meV, and its mass is 8.0. With the band's anisotropy, the coupling is taken to add to the polaron's mass as α = 6.54 would in a round band. By direction and band, the masses run from about 0.53 to 4.3 or more, so one mass stands for them only roughly. The polaron's mass counts as no value, since at so strong a coupling it rises steeply with any error in α, and the carrier may trap itself.", "Holes, at a point near k = (0.08, 0, 0): the conductivity mass is 1.5, and α uses ⟨√m⟩² = 1.7. Summed over the polar modes, α is 5.92, and with a mean phonon of 21 meV the length √(ħ/2mω) is 10.5 Å. The polaron is bound by 137 meV, and its mass is 46. With the band's anisotropy, the coupling is taken to add to the polaron's mass as α = 7.92 would in a round band. By direction and band, the masses run from about 0.91 to 5.6 or more, so one mass stands for them only roughly. The polaron's binding and mass count as no value, since so strongly coupled a carrier may well trap itself and hop, which a large polaron's model doesn't describe."]}, "run_times": {"this_property": ["r²SCAN+rVV10 finite-difference Γ-point phonons with their ground state (20 atoms, 20 k-points): 77 s on 16 vCPUs (AMD EPYC).", "r²SCAN DFPT permittivity and Born charges with their ground state (20 atoms, 20 k-points, further k-points of its own for the field's response): 27 s on 16 vCPUs (Intel Xeon).", "r²SCAN+rVV10 single point with band energies, 2 runs (20 atoms, 20 k-points): 21 s (bands at 99 k-points) and 48 s (bands at 393 k-points) on 16 vCPUs (AMD EPYC).", "r²SCAN+rVV10 single point with band energies, 2 runs (20 atoms, 20 k-points, bands at 1 k-point): 12 to 13 s each on 4 vCPUs (AMD EPYC).", "Together these used 48 vCPU-minutes."]}}